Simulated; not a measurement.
{"formula": "FeSn2(CN)6", "space_group": "P-3", "property": "Bader charges", "method": {"name": "r²SCAN+rVV10, with Bader's analysis of the density", "program": "our DFT code", "known_error": "In our tests on over 100 crystals, our DFT code's and VASP's mean charges of an element differed by 0.01 e in the median, and by about 0.3 e at most, in perchlorates, where our DFT code's match a calculation with all the electrons."}, "notes": ["A Bader charge is not an oxidation state: in a salt it's usually smaller, and in an alloy it also counts how the atoms share the space.", "Our own script averages the atoms' charges, and gives any maximum of the density on a bond between two like atoms of a non-metal or metalloid to those atoms.", "The values leave out spin–orbit coupling.", "The remaining notes are on the crystal's structure and ground state.", "The gap in r²SCAN+rVV10 is typically 20 to 30% too narrow, by our tests."], "structure": {"cell": {"a": 7.132, "c": 5.217}, "sites": [["Fe", "1a", 0, 0, 0], ["Sn", "2d", "1/3", "2/3", 0.4143], ["C", "6g", 0.0775, 0.2459, 0.8002], ["N", "6g", 0.1217, 0.4038, 0.6859]], "relaxed_in": "r²SCAN+rVV10", "starting_structure": "a calculated one from the Materials Project"}, "values": {"mean_charges_e": {"Fe": 1.06, "Sn": 1.47, "C": 0.89, "N": -1.56}, "mean_basin_volumes_Å3": {"Fe": 7.8, "Sn": 25.6, "C": 10.0, "N": 18.5}}, "ground_state": {"method": "r²SCAN+rVV10", "program": "our DFT code", "energy_above_hull_meV_per_atom": 249, "magnetic_order": "none"}, "run_times": {"this_property": ["Our DFT code, r²SCAN+rVV10 single point with Bader charges (15 atoms, 162 k-points): 7 s on 16 vCPUs (AMD EPYC)."]}}